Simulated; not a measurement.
{"material": "amorphous W₅₀B₄₀N₁₀", "nominal_atomic_percent": {"B": 40.0, "N": 10.0, "W": 50.0}, "how_its_cells_were_made": "The learned potential PET-MAD-S 1.6 cooled 6 melts of about 100 atoms (starting temperature 4100 to 4500 K) at 110 to 120 K/ps, with its pressure corrected to DFT's, to 45% of their starting temperature, and then to 300 K in a few ps. VASP, in r²SCAN at one k-point, without spin, then relaxed each glass's atoms and volume at 0 K. Springs keep nitrogen atoms from pairing while a cell is hot, so a real melt might lose that nitrogen as gas. So fast a quench leaves more disorder than a real glass has, and the composition may really crystallise or unmix.", "cell": "Number 4 of 6. One cell's values scatter about the glass's.", "atoms_in_the_cell": {"B": 40, "N": 10, "W": 50}, "structure": {"method": "A learned potential's quench, relaxed in r²SCAN by VASP.", "cubic_cell_side_angstrom": 10.421, "positions_angstrom": {"B": [[6.27, 4.09, 8.65], [9.4, 4.77, 6.99], [2.14, 6.57, 4.12], [0.79, 0.31, 3.21], [1.59, 9.94, 4.43], [6.51, 6.54, 5.43], [0.25, 5.81, 0.45], [9.91, 1.77, 6.74], [2.06, 3.18, 3.07], [6.66, 6.08, 10.4], [0.35, 0.14, 7.38], [3.41, 9.25, 7.97], [5.02, 6.94, 7.77], [6.27, 9.55, 6.36], [7.5, 10.19, 5.25], [7.39, 4.79, 9.6], [9.99, 8.96, 6.92], [8.89, 8.05, 7.99], [5.94, 7.74, 6.53], [4.93, 2.13, 4.54], [2.32, 4.87, 3.43], [3.2, 9.91, 4.94], [8.4, 1.05, 2.02], [9.98, 10.32, 1.97], [8.79, 7.29, 3.37], [5.8, 6.13, 1.52], [8.73, 8.43, 9.73], [1.75, 7.76, 2.77], [7.78, 3.39, 4.87], [1.58, 2.75, 9.94], [1.9, 6.99, 5.77], [6.8, 0.42, 9.43], [4.13, 9.01, 2.22], [5.99, 10.4, 7.83], [2.98, 3.78, 9.59], [9.36, 3.37, 5.79], [9.55, 1.09, 3.31], [3.09, 5.5, 9.66], [6.34, 3.68, 6.99], [2.76, 8.72, 9.47]], "N": [[2.67, 8.61, 1.98], [3.7, 2.57, 7.13], [4.34, 0.12, 2.37], [4.1, 1.36, 9.6], [8.79, 2.32, 9.87], [5.34, 2.8, 1.45], [4.68, 8.26, 3.53], [5.04, 8.78, 0.97], [3.95, 5.11, 5.76], [7.92, 3.67, 1.76]], "W": [[8.04, 5.69, 1.93], [1.02, 4.8, 8.81], [8.74, 0.01, 0.08], [2.64, 7.03, 7.95], [4.62, 7.14, 10.08], [4.29, 3.76, 2.83], [8.19, 9.5, 3.15], [7.04, 2.34, 0.33], [8.95, 6.29, 9.53], [5.8, 4.45, 5.0], [0.41, 8.88, 9.04], [7.05, 8.09, 0.77], [1.66, 2.67, 7.38], [8.58, 5.55, 4.89], [6.45, 7.17, 3.42], [1.87, 9.18, 6.48], [4.76, 9.89, 9.67], [8.35, 3.13, 8.01], [7.25, 5.78, 7.35], [5.05, 4.43, 0.09], [6.75, 8.34, 8.51], [4.24, 4.58, 7.75], [2.0, 7.17, 0.45], [0.29, 5.87, 2.72], [9.72, 3.83, 0.51], [6.73, 2.42, 3.15], [8.31, 0.1, 7.52], [0.2, 7.94, 4.5], [9.81, 10.36, 5.21], [9.85, 8.05, 1.31], [9.31, 3.49, 3.31], [0.7, 2.0, 1.76], [5.57, 2.04, 8.45], [6.23, 0.18, 1.52], [3.11, 3.36, 5.23], [0.01, 6.77, 7.03], [4.14, 0.64, 6.52], [5.49, 10.31, 4.2], [10.34, 1.51, 9.04], [4.15, 7.02, 5.36], [8.09, 8.14, 5.82], [2.02, 4.46, 1.11], [2.32, 0.57, 9.03], [3.74, 6.33, 2.55], [2.98, 1.13, 3.5], [6.72, 1.75, 5.93], [3.36, 2.01, 0.9], [1.5, 9.94, 0.95], [0.63, 2.15, 4.78], [0.76, 4.9, 5.25]]}}, "density": {"method": "The volume that VASP's r²SCAN gave after the learned potential's quench.", "known_error": "Against 31 measured amorphous metals it was 3% high on average, and its root-mean-square error in a change was 9%.", "g_per_cm3": 14.3}, "resistivity": {"method": "Calculated by the Kubo–Greenwood formula, in r²SCAN without spin, by our plane-wave PAW DFT code, at 500 eV on a shifted 3×3×3 mesh. The formula's delta function is broadened to a half-width of 0.1 eV at 1/e of its height. The conductivity is averaged over the axes. The structure is VASP's relaxed one, with no thermal motion, so the temperature enters only by the Fermi function. Spin–orbit coupling, localisation beyond the cell, and a real sample's impurities, voids and surfaces are left out.", "known_error": "It narrowly missed our bar on 93 measured amorphous metals with under 40% of Mn, Fe and Co. It was about 10% low on average, and the root-mean-square error of the logarithm was 26% (32% among films), against 53% for one constant. By a split made afterwards, the 71 that are based on transition metals give 21% against 28%, with 83% of clearly different pairs in the right order, where our bar is 85%. All ten that measure over 300 µΩ cm came out at 0.4 to 0.7 of that. Only one of the 93 held nitrogen, and none was a boride or phosphide of an early transition metal.", "cautions": ["Some of these results are doubtful; see the notes after them."], "at_300_k_microohm_cm": 181.0, "at_other_broadenings_microohm_cm": {"0.05 eV": 227.0, "0.2 eV": 184.0, "0.4 eV": 172.0}, "notes_on_the_results": {"cautions": ["In this cell, the program found no broadening at which the conductivity is level at 300 K.", "Halving or doubling the broadening changes it by over a fifth, so it isn't converged.", "Among the checked alloys that were calculated at 100 to 200 µΩ cm, one constant did as well as this method (22%), so a small difference from another such alloy may not be real."]}}, "density_of_states": {"method": "Our sums over the same levels, in r²SCAN without spin, by our plane-wave PAW DFT code, each broadened by exp(−x²/s²) with s = 0.15 eV, and counting both spins.", "known_error": "It wasn't checked against measurements. A measured Sommerfeld coefficient is larger than the bare one, by the electrons' coupling to vibrations and spins.", "at_the_fermi_level_per_ev_and_atom": 0.36}, "run_times": ["r²SCAN ground state and Kubo–Greenwood sums in our DFT code (100 atoms): 93 s on 16 vCPUs (AMD EPYC)."]}